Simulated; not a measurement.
{"formula": "LiCuNiF6", "space_group": "P4_2nm", "property": "magnetic ordering temperature, exchange couplings and magnons", "method": {"name": "r²SCAN+U (U = 3 eV on Cu and 2.4 eV on Ni) fit to collinear orders' energies, with a classical Monte Carlo", "program": "The DFT code and UppASD 6.0.2", "known_error": "On oxides and fluorides with a U it was mostly too low, and came within a quarter of the measured ordering temperature for 7 of 9 in our first test but only 1 of 11 in a second, where it gave 0.1 to 2 times the measured one, and it was far too high for a ferromagnetic iodide."}, "notes": ["The couplings are from the energies of collinear orders, with the relaxed crystal held. 12 runs were made, in cells of up to 36 atoms. The k-meshes have 32 to 75 points.", "The Curie–Weiss temperature is much rougher than an ordering temperature, and can have the wrong sign where couplings compete.", "With the same couplings, quantum spins S would have mean-field and Curie–Weiss temperatures (S + 1)/S times as large as these classical ones.", "With a U the couplings and magnons may still be too strong. Classical spins order too low, which can hide that in the temperature.", "The remaining notes are on the crystal's structure and ground state.", "In our tests on five chlorides and bromides, the gap in r²SCAN with a U was up to 1.5 eV too narrow. We have tested no fluoride, whose gap may be several eV too narrow.", "r²SCAN+U can choose the wrong magnetic order, or give one to a crystal that really has none.", "Where Cu is beyond divalent, the gap and the moments can be false: r²SCAN with a U gave both to LaCuO₃, whose films are paramagnetic metals (Wang et al., arXiv:2504.07369, 2025)."], "values": {"curie_temperature_K": null}, "structure": {"cell": {"a": 4.58, "c": 8.936}, "sites": [["Li", "2a", 0, 0, 0], ["Cu", "2a", 0, 0, 0.3329], ["Ni", "2a", 0, 0, 0.6693], ["F", "4c", 0.1922, 0.1922, 0.4942], ["F", "4c", 0.195, 0.195, 0.1748], ["F", "4c", 0.2069, 0.2069, 0.8318]], "relaxed_in": "r²SCAN+U (U = 3 eV on Cu and 2.4 eV on Ni)", "starting_structure": "a calculated one from the Alexandria database"}, "ground_state": {"method": "r²SCAN+U", "program": "dft", "energy_above_hull_meV_per_atom": 0, "magnetic_order": "ferrimagnetic"}, "notes_on_the_results": {"notes": ["Without a U, this fit gave KCuF₃ five times its measured temperature, so with spins on Cu none of the figures below is given as a value.", "They are fitted to E = −Σ J e·e over pairs of unit vectors, so a positive J favours parallel spins. There are 7 couplings, out to 5.5 Å, which take in those of longer bonds. Of the couplings, 2 are too small to tell from none, and taken as none. The fit has no separate term for 3 bonds within that reach, the shortest at 5.52 Å, so their couplings are either missing or taken in by others. The fit misses the energies by 0.24 meV per spin, where those energies span 80 meV per spin. The spins are Cu 2.0 and Ni 2.0 μB, by the orders' net moments.", "The chief couplings in meV, each with the first atom's number of such neighbours and how their spins lie: Cu–Ni −3.4 (1 at 3.01 Å, opposed), −19.6 (2 at 3.55 Å, opposed), −18.1 (2 at 3.55 Å, opposed), −0.25 (4 at 5.48 Å, opposed); Ni–Ni −0.7 (4 at 4.58 Å, parallel).", "All of one atom's couplings add up to: Cu +79.8, Ni +77.1 meV. In such a sum each counts as positive where it favours this order. In the model, parallel spins lie 80 meV per spin above this order, with the structure held.", "In the model this order is stable against every small turn, so no spiral, canting or other order lies lower.", "In a classical Monte Carlo (UppASD) it orders at 186 K, against 304 K in mean field. The Curie–Weiss temperature is −314 K for these classical spins.", "Magnons, by UppASD's linear spin-wave theory without anisotropy: their band is 80 meV wide, and long waves travel at 27 km/s in the fastest direction and 12 in the slowest."]}, "run_times": {"this_property": ["r²SCAN+U single point, 11 runs (spin-polarised): from 24 s (18 atoms, 75 k-points) to 62 s (36 atoms, 32 k-points) on 4 vCPUs (Intel Xeon), summing to 9.8 min.", "r²SCAN+U single point (36 atoms, 32 k-points, spin-polarised): 27 s on 16 vCPUs (Intel Xeon).", "UppASD, classical Heisenberg Monte Carlo temperature scan with the model's ground state and spin waves (4 spins and 22 couplings per cell, supercells of some thousands of spins): 36 s on 16 vCPUs (Intel Xeon).", "Together these used 56 vCPU-minutes."]}}